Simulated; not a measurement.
{"formula": "Sr2La14Cu5Zn3O32", "space_group": "Pm", "property": "magnetic ground state among collinear orders", "method": {"name": "r²SCAN", "program": "dft", "known_error": "On oxides and halides that come out as metals without a U in our tests, it told rightly whether a magnet has a net moment or is an antiferromagnet in 25 of 44, and gave moments to 32 of 38 that have no magnetic order. Its competing phases and elements may have used any of our builds. Put on one zero, their energies agreed within 0.13 meV per atom in nine of ten, but about one magnetic run in fifty ended in another state."}, "notes": ["The moments are spins alone, and a site's is that within a sphere whose radius is about 0.4 of its atom's shortest bond.", "A label such as Cu1 counts that element's sites, in the structure's order.", "Without a U, r²SCAN can turn an insulating oxide or halide with moments into a metal.", "r²SCAN can give a metal moments that are too large, or that the real one lacks, and can choose the wrong order."], "caution": "Some of these results are doubtful; see the notes after them.", "structure": {"cell": {"a": 5.478, "b": 5.376, "c": 25.933, "beta": 90.08}, "sites": [["Sr", "1a", -0.0047, 0, 0.0003], ["Sr", "1a", 0.4908, 0, 0.2472], ["La", "1a", 0.0084, 0, 0.4985], ["La", "1a", 0.4859, 0, 0.7496], ["La", "1a", 0.5089, 0, 0.3859], ["La", "1a", 0.5152, 0, 0.8921], ["La", "1a", 0.9839, 0, 0.1375], ["La", "1a", 0.9889, 0, 0.6377], ["La", "1b", 0.0095, 0.5, 0.7495], ["La", "1b", 0.0084, 0.5, 0.2486], ["La", "1b", 0.4774, 0.5, 0.0009], ["La", "1b", 0.4899, 0.5, 0.499], ["La", "1b", 0.5003, 0.5, 0.1385], ["La", "1b", 0.5111, 0.5, 0.6385], ["La", "1b", 0.9847, 0.5, 0.3873], ["La", "1b", 0.9902, 0.5, 0.8899], ["Cu", "1a", 0.4912, 0, 0.0687], ["Cu", "1a", 0.9977, 0, 0.8201], ["Cu", "1a", 0.9979, 0, 0.3162], ["Cu", "1b", 0.4957, 0.5, 0.3171], ["Cu", "1b", 0.9904, 0.5, 0.0681], ["Zn", "1a", 0.4979, 0, 0.5671], ["Zn", "1b", 0.4995, 0.5, 0.8211], ["Zn", "1b", 1.0008, 0.5, 0.5665], ["O", "1a", 0.0119, 0, 0.2264], ["O", "1a", 0.0561, 0, 0.7252], ["O", "1a", 0.4499, 0, 0.4794], ["O", "1a", 0.4727, 0, 0.9837], ["O", "1a", 0.5168, 0, 0.1488], ["O", "1a", 0.5489, 0, 0.6598], ["O", "1a", 0.931, 0, 0.9081], ["O", "1a", 0.951, 0, 0.4115], ["O", "1b", 0.0444, 0.5, 0.4801], ["O", "1b", 0.0538, 0.5, 0.9754], ["O", "1b", 0.4534, 0.5, 0.7294], ["O", "1b", 0.4401, 0.5, 0.2258], ["O", "1b", 0.5369, 0.5, 0.9073], ["O", "1b", 0.5476, 0.5, 0.4127], ["O", "1b", 0.9481, 0.5, 0.6601], ["O", "1b", 0.9458, 0.5, 0.1606], ["O", "2c", 0.2443, 0.2452, 0.8238], ["O", "2c", 0.2464, 0.2522, 0.3246], ["O", "2c", 0.2395, 0.2562, 0.0729], ["O", "2c", 0.2501, 0.2508, 0.5756], ["O", "2c", 0.7413, 0.2571, 0.066], ["O", "2c", 0.7489, 0.2503, 0.5638], ["O", "2c", 0.753, 0.2462, 0.8125], ["O", "2c", 0.7475, 0.2535, 0.3172]], "relaxed_in": "r²SCAN", "starting_structure": "a calculated one from the Materials Project"}, "values": {"magnetic_order": "ferrimagnetic", "kind_of_order_is_decided_in_this_method": false, "net_moment_μB_per_formula_unit": 1.85, "magnetisation_T": 0.028, "site_moments_μB": {"Cu1": 0.78, "Cu2": 0.44, "Cu3": 0.54, "Cu4": -0.39, "Cu5": -0.33, "O4": 0.11, "O5": 0.16, "O17": 0.03, "O19": 0.04, "O21": 0.05, "O23": 0.03}, "spin_polarisation_at_fermi_level_percent": -52, "list_of_orders": [{"order": "spins opposed in all of the Cu3–Cu4 pairs at 3.83 Å, all of the Cu1–Cu5 pairs at 3.84 Å, all of the Cu3–Cu4 pairs at 3.85 Å, none of the Cu1–Cu3 pairs at 6.97 Å, all of the Cu2–Cu5 pairs at 6.97 Å and all of the Cu2–Cu3 pairs at 13.07 Å", "energy_meV_per_magnetic_atom": 0.0}, {"order": "the ground state's order (spins opposed in all of the Cu3–Cu4 pairs at 3.83 Å, all of the Cu1–Cu5 pairs at 3.84 Å, all of the Cu3–Cu4 pairs at 3.85 Å, none of the Cu1–Cu3 pairs at 6.97 Å, all of the Cu2–Cu5 pairs at 6.97 Å and none of the Cu2–Cu3 pairs at 13.07 Å)", "energy_meV_per_magnetic_atom": 0}, {"order": "spins opposed in all of the Cu3–Cu4 pairs at 3.83 Å, all of the Cu1–Cu5 pairs at 3.84 Å, all of the Cu3–Cu4 pairs at 3.85 Å, none of the Cu1–Cu3 pairs at 6.97 Å, none of the Cu2–Cu5 pairs at 6.97 Å and none of the Cu2–Cu3 pairs at 13.07 Å", "energy_meV_per_magnetic_atom": 0.1}]}, "ground_state": {"method": "r²SCAN", "program": "dft", "energy_above_hull_meV_per_atom": 34}, "notes_on_the_results": {"notes": ["By their coarse meshes of k-points, the list's energies can be several meV off.", "The polarisation is averaged over about 0.1 eV, and is negative since it favours the minority spin.", "The magnetic order is undecided, since the lowest states are too close to rank with confidence. One of them has opposed spins and no net moment, and the values are for another. Spins are opposed in all of the Cu3–Cu4 pairs at 3.83 Å and in all at 3.85 Å. The pairs that O bridges at over 140° are Cu–O–Cu at 3.84 Å (168 to 179°), all opposed.", "This is the lowest state found from 44 collinear starts. The list's distances and energies, per magnetic atom, are from rougher runs with fewer k-points, on the structure relaxed from parallel spins. Some spins of a parallel start turned over by themselves, so there is no relaxed parallel state to compare with. The list leaves out further states, from +0.1 up. The atoms that count as magnetic here are 4/5 of the Cu."]}}